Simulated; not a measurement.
{"formula": "AlI3", "space_group": "P2_1/c", "property": "relaxed structure and ground state", "method": {"name": "optB88-vdW", "program": "VASP 6.6.1", "in_general": "The crystal is relaxed with density functional theory in VASP, a plane-wave PAW code, using optB88-vdW, a nonlocal van der Waals functional, with spin. DFT starts from a learned potential's guess (PET-MAD or PET-OMat) where that lies near the starting structure, and from the starting structure too where the guess goes far. A few collinear magnetic orders are tried wherever a moment survives, and the relaxation keeps the starting symmetry unless such an order lowers it. All this is at 0 K, for perfectly ordered crystals, without zero-point energy, spin–orbit coupling or a Hubbard U. VASP gives the energies, forces and stresses, and our own optimiser moves the atoms and the cell, with the stress corrected for the finite cutoff.", "caveats": ["Spin–orbit coupling, which is left out, may narrow this gap. In our tests on 207 iodides, pooled over methods from PBE and r²SCAN to hybrids and G₀W₀, it took 0.2 eV off the gap in the median, and up to 0.5."]}, "structure": {"cell": {"a": 9.602, "b": 6.044, "c": 11.91, "beta": 107.9}, "sites": [["Al", "4e", 0.1966, 0.0015, 0.0488], ["I", "4e", 0.0007, 0.7318, 0.3807], ["I", "4e", 0.3306, 0.2446, 0.4516], ["I", "4e", 0.3324, 0.7511, 0.7122]], "relaxed_in": "optB88-vdW", "starting_structure": "a measured one from the Crystallography Open Database", "before_relaxation": {"space_group": "P2_1/c", "cell": {"a": 9.591, "b": 6.069, "c": 11.902, "beta": 108.05}, "sites": [["Al", "4e", 0.1947, 0.0019, 0.0485], ["I", "4e", 0.0008, 0.7312, 0.3833], ["I", "4e", 0.3274, 0.2495, 0.4538], ["I", "4e", 0.3295, 0.7448, 0.7094]]}}, "values": {"volume_Å3_per_atom": 41.11, "density_g_per_cm3": 4.12, "formation_energy_eV_per_atom": -0.68, "band_gap_eV": 2.89, "least_direct_gap_eV": 2.91, "magnetic_order": "none"}, "measured": ["Measured at an unlisted temperature: a = 9.591 Å, b = 6.069 Å, c = 11.902 Å and β = 108.05° (Zeitschrift für Kristallographie 219, 88, 2004; COD 8104000). The relaxed volume is 0.1% smaller. In the measured cell, the relaxed fractional coordinates put every atom within 0.06 Å of its measured place."], "notes_on_the_results": {"notes": ["Relaxed AlI₃: space group P2_1/c, 16 atoms in the primitive cell, 41.11 Å³ per atom, 4.12 g/cm³", "Neighbours: Al has 4 I (2 at 2.50 and 2 at 2.69 Å) [AlI₄ tetrahedron, angles 96 to 121°]. I1 has 2 Al at 2.69 Å (84° apart). I2 has 1 Al at 2.50 Å. I3 has 1 Al at 2.50 Å. The shortest Al–Al distance is 3.59 Å.", "The strongest bonds, judged by their lengths, form separate Al₂I₆ groups, and the shortest contact between those is I–I at 4.14 Å.", "Formation energy: −0.680 eV per atom, from fcc Al (space group Fm-3m) and solid I₂ (space group Cmce).", "Magnetism: no moments survive from a start with parallel spins.", "Band gap (optB88-vdW): 2.89 eV, indirect, from a point near k = (0.34, 0.36, 0.3) to Γ. The least direct gap is 2.91 eV, at Γ. Spin–orbit coupling, which is left out, may narrow this gap. In our tests on 207 iodides, pooled over methods from PBE and r²SCAN to hybrids and G₀W₀, it took 0.2 eV off the gap in the median, and up to 0.5. Here k is in the reciprocal axes of the conventional cell."]}, "run_times": {"this_calculation": ["VASP, optB88-vdW single point (16 atoms, 9 k-points, spin-polarised, light settings): 48 s on 32 vCPUs (Intel Xeon).", "The learned potential PET-OMat, finite-difference Hessian to precondition DFT's relaxation, 2 runs (16 atoms): 10 s each on 4 vCPUs (AMD EPYC).", "VASP, optB88-vdW relaxation, 2 runs (16 atoms): 3.7 min (36 k-points, 3 steps) and 4.5 min (9 k-points, 7 steps) on 32 vCPUs (AMD EPYC).", "VASP, optB88-vdW single point with band energies (16 atoms, 18 k-points, bands at 102 k-points): 3.0 min on 32 vCPUs (AMD EPYC).", "Together these used 6.4 vCPU-hours."]}}